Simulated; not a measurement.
{"material": "HfH₂ on ZnO(0001)", "family": "contacts to zinc oxide and gallium oxide", "design": {"semiconductor": "ZnO", "face": "(0001)", "contact": "HfH2"}, "name": "HfH₂ on ZnO(0001)", "semiconductor": "ZnO", "semiconductor_face": "(0001)", "contact": "HfH2", "contact_structure": "relaxed from COD 2310961", "contact_space_group": "I4/mmm", "spin": "none, so any magnetic order is left out", "terminating_element": null, "segregated_element": null, "method": "Periodic cells of alternating semiconductor and contact, each with two interfaces and its own orientation of the contact, which takes the strain. The learned potential PET-MAD chose each cell's endings and arrangement. Our DFT code then relaxed all but the semiconductor's middle in r²SCAN (PAW, 480 eV). A barrier joins r²SCAN's Fermi level to the bulk's HSE06 band edges through the electrostatic potential in that middle, with spin–orbit coupling in the valence edge. It is the named face's, and the interface energy is the mean of that face's and the opposite one's. The interface energy is against the bulk semiconductor and the strained contact, whose strain energy is the learned potential's, at the chemical potentials given, which are in the middle of any range that is left free, and against the pure element for any added atoms. That with no reservoir has each cell at the potentials that favour it least, of those that the two crystals allow. A relaxation has settled once its forces are under 0.12 eV/Å and the next step promises under 0.03 eV, or once they are under 0.35 eV/Å and two steps have gained under 0.03 eV.", "check_against_measurements": {"summary": "This method failed its comparison with measurements on such contacts. Against published electron barriers of 28 contacts on ZnO and β-Ga₂O₃, it was 0.57 eV off (root mean square), and 0.28 eV too low on average. The difference between two contacts was 0.75 eV off, which is worse than the 0.25 eV of predicting none, as it makes barriers vary with the metal far more than measured ones do. Compounds and interface energies are unchecked. That comparison came before the search was made to favour stoichiometric faces, and a rerun of most of its cases was still worse than predicting none. The calculated gaps of ZnO and β-Ga₂O₃ are only 2.50 and 4.19 eV, against a measured 3.35 (as quoted in Allen's thesis, University of Canterbury, 2008) and 4.88 (as quoted by Mock et al., Physical Review B 96, 245205, 2017), so hole barriers are probably too low. So these values are this method's, and aren't known to be a real contact's.", "properties": {}}, "notes": ["on this polar face the barrier is rough, as the potential's slope in the semiconductor's middle is followed in a straight line to the face", "every interface is clean and at 0 K; the search lets the outer 3 to 4 Å of each crystal mix, which for a reactive metal can take up most or all of the contact, as that may be only 11 Å thick", "the search is short and can miss the lowest arrangement, and the barriers have no image lowering or band bending", "the k-mesh is shifted to leave out the zone's centre, so states at a band's very edge aren't sampled; a negative barrier means that the Fermi level lies in the band, and its size is rough", "VASP supplied the band edges' small steps from the k-mesh to the true extrema, and the spin–orbit shift", "in choosing the cells, any more or less O than a stoichiometric face has was priced at whichever end of the semiconductor's range of chemical potentials favours it least", "the search could add or remove outer atoms, so the element that meets the contact needn't be the one that usually ends this face"], "caution": "Some of these results are doubtful; see the notes after them.", "electron_barrier_eV": -0.36, "hole_barrier_eV": 2.86, "hse06_band_gap_eV": 2.5, "interface_energy_J_per_m2": -5.45, "interface_energy_with_no_reservoir_J_per_m2": -1.86, "values_are": "means over the cells", "cells_without_a_result": 0, "barrier_standard_error_eV": 0.27, "barrier_standard_error_is": "from the 0.27 eV by which such a contact's cells usually scatter", "chemical_potentials_against_the_elements_eV": {"Zn": -1.64, "O": -1.64, "Hf": -0.8, "H": -0.4}, "cells": [{"contact_face": "(101)", "contact_strains_percent": [1.5, -6.5], "area_angstrom2": 27.3, "formula": "H24Hf15O30Zn24", "electron_barrier_eV": -0.36, "hole_barrier_eV": 2.86, "interface_energy_J_per_m2": -5.45, "rough_electron_barrier_at_the_opposite_face_eV": -0.48, "depth_of_the_deepest_atom_whose_bonding_differs_from_the_bulks_angstrom": 5.4, "k_mesh": [6, 6, 1], "largest_force_eV_per_angstrom": 0.119, "relaxation_settled": true, "thickest_mixed_layer_angstrom": 2.4, "contact_atoms": 39, "contact_atoms_over_3.6_angstrom_from_the_semiconductors": 15, "structure_from_the_learned_potential": {"lattice_angstrom": [[0.0, 5.61, 0.0], [-4.858, -2.805, 0.0], [-0.891, -3.436, 37.295]], "species": ["H", "Hf", "Hf", "Hf", "H", "H", "H", "O", "O", "H", "H", "Hf", "Hf", "O", "O", "O", "Zn", "Zn", "Zn", "O", "O", "O", "Zn", "Zn", "Zn", "O", "O", "O", "Zn", "Zn", "Zn", "O", "O", "O", "Zn", "Zn", "Zn", "O", "O", "O", "Zn", "Zn", "Zn", "O", "O", "O", "Zn", "Zn", "Zn", "O", "O", "O", "Zn", "Zn", "Zn", "Zn", "Zn", "Zn", "O", "O", "O", "Hf", "Hf", "O", "O", "O", "O", "Hf", "Hf", "H", "H", "H", "H", "H", "H", "Hf", "Hf", "Hf", "H", "H", "H", "H", "H", "H", "Hf", "Hf", "Hf", "H", "H", "H", "H", "H", "H"], "cartesian_positions_angstrom": [[-3.903, -1.352, -16.087], [-2.317, -0.39, -15.892], [-3.926, 2.378, -15.617], [-0.638, 2.407, -15.612], [-0.744, 4.304, -15.254], [-2.238, 1.463, -15.144], [-3.986, 0.513, -14.835], [-4.792, -1.902, -14.032], [-2.304, -0.509, -13.803], [-1.309, 2.846, -13.629], [-3.346, 1.921, -13.45], [-1.605, 1.037, -12.689], [-3.186, -1.836, -12.578], [-4.849, -1.792, -11.425], [-2.457, -0.322, -11.311], [-2.302, 2.464, -11.27], [-3.601, 1.63, -10.075], [-1.195, 4.51, -10.067], [-0.036, 2.382, -10.057], [-0.006, 1.851, -8.188], [-1.634, -0.925, -8.175], [-3.214, 1.873, -8.174], [-4.852, 2.805, -7.503], [-3.238, -0.007, -7.498], [-1.624, 2.805, -7.493], [-3.241, 0.0, -5.549], [0.001, 0.001, -5.553], [-1.618, 2.807, -5.544], [-0.0, 1.868, -4.894], [-1.619, 4.676, -4.896], [-3.24, 1.869, -4.896], [0.0, 1.87, -2.929], [-1.619, 4.675, -2.929], [-3.239, 1.87, -2.929], [-3.239, 0.0, -2.296], [0.0, 0.0, -2.296], [-1.619, 2.805, -2.296], [-3.239, 0.0, -0.316], [0.0, 0.0, -0.316], [-1.619, 2.805, -0.316], [0.0, 1.87, 0.316], [-1.619, 4.675, 0.316], [-3.239, 1.87, 0.316], [0.0, 1.87, 2.296], [-1.619, 4.675, 2.296], [-3.239, 1.87, 2.296], [-3.239, 0.0, 2.929], [0.0, 0.0, 2.929], [-1.619, 2.805, 2.929], [-3.212, 0.014, 4.951], [-0.026, -0.021, 4.938], [-1.647, 2.81, 4.925], [-0.0, 1.878, 5.263], [-1.621, 4.644, 5.692], [-3.268, 1.908, 5.728], [-2.468, 0.668, 7.743], [-0.046, -0.818, 7.918], [-2.477, 3.573, 7.924], [-4.334, -1.759, 8.602], [-2.043, 2.363, 9.524], [-4.404, 1.13, 9.793], [-5.015, -0.737, 10.082], [-3.0, 1.569, 11.193], [-1.161, 0.587, 11.348], [-3.431, -0.497, 11.684], [-1.307, 2.89, 12.001], [-4.197, 2.448, 12.526], [-1.407, -0.916, 12.805], [-4.786, -1.162, 13.188], [-1.643, 0.888, 13.828], [-4.788, 0.716, 13.921], [-2.998, -1.603, 13.944], [-1.504, -0.991, 15.108], [-4.778, -1.044, 15.184], [-3.177, 1.825, 15.202], [-1.572, 0.862, 15.86], [-4.787, 0.87, 15.869], [-3.128, -1.93, 15.904], [-4.784, -2.868, 16.601], [-1.533, 2.725, 16.634], [-3.173, -0.06, 16.63], [-1.568, 0.867, 17.944], [-3.169, -1.961, 17.977], [-4.779, 0.866, 17.97], [-4.819, -2.86, 18.677], [-1.539, 2.732, 18.706], [-3.164, -0.102, 18.711], [-3.188, 1.789, 19.359], [-4.786, -1.0, 19.5], [-1.542, -1.019, 19.493], [0.045, -0.013, 20.618], [-1.575, 2.703, 20.771], [-3.138, -0.156, 20.81]]}, "structure_relaxed_in_r2scan": {"lattice_angstrom": [[0.0, 5.61, 0.0], [-4.858, -2.805, 0.0], [-0.78, -3.457, 37.283]], "species": ["H", "Hf", "Hf", "Hf", "H", "H", "H", "O", "O", "H", "H", "Hf", "Hf", "O", "O", "O", "Zn", "Zn", "Zn", "O", "O", "O", "Zn", "Zn", "Zn", "O", "O", "O", "Zn", "Zn", "Zn", "O", "O", "O", "Zn", "Zn", "Zn", "O", "O", "O", "Zn", "Zn", "Zn", "O", "O", "O", "Zn", "Zn", "Zn", "O", "O", "O", "Zn", "Zn", "Zn", "Zn", "Zn", "Zn", "O", "O", "O", "Hf", "Hf", "O", "O", "O", "O", "Hf", "Hf", "H", "H", "H", "H", "H", "H", "Hf", "Hf", "Hf", "H", "H", "H", "H", "H", "H", "Hf", "Hf", "Hf", "H", "H", "H", "H", "H", "H"], "cartesian_positions_angstrom": [[-4.019, -1.25, -15.836], [-2.46, -0.324, -15.825], [-4.044, 2.484, -15.715], [-0.801, 2.497, -15.546], [-0.855, 4.388, -15.272], [-2.39, 1.538, -15.135], [-4.093, 0.621, -14.815], [-4.84, -1.96, -13.966], [-2.395, -0.411, -13.74], [-1.318, 2.869, -13.56], [-3.35, 1.821, -13.126], [-1.57, 1.02, -12.585], [-3.14, -1.896, -12.628], [-4.753, -1.881, -11.367], [-2.442, -0.33, -11.245], [-2.151, 2.526, -11.145], [-3.535, 1.632, -10.106], [-1.17, 4.421, -10.097], [0.064, 2.347, -10.085], [0.036, 1.83, -8.201], [-1.598, -0.955, -8.188], [-3.176, 1.855, -8.175], [-4.819, 2.777, -7.524], [-3.199, -0.024, -7.513], [-1.58, 2.783, -7.504], [-3.223, -0.01, -5.557], [0.016, -0.009, -5.565], [-1.601, 2.796, -5.55], [0.018, 1.858, -4.896], [-1.602, 4.668, -4.897], [-3.225, 1.861, -4.898], [0.0, 1.87, -2.929], [-1.619, 4.675, -2.929], [-3.239, 1.87, -2.929], [-3.239, 0.0, -2.296], [0.0, 0.0, -2.296], [-1.619, 2.805, -2.296], [-3.239, 0.0, -0.316], [0.0, 0.0, -0.316], [-1.619, 2.805, -0.316], [0.0, 1.87, 0.316], [-1.619, 4.675, 0.316], [-3.239, 1.87, 0.316], [0.0, 1.87, 2.296], [-1.619, 4.675, 2.296], [-3.239, 1.87, 2.296], [-3.239, 0.0, 2.929], [0.0, 0.0, 2.929], [-1.619, 2.805, 2.929], [-3.183, 0.028, 4.938], [0.01, 0.013, 4.938], [-1.619, 2.802, 4.884], [0.027, 1.912, 5.346], [-1.584, 4.649, 5.632], [-3.227, 1.921, 5.756], [-2.502, 0.718, 7.844], [-0.098, -0.888, 7.929], [-2.488, 3.56, 7.874], [-4.338, -1.902, 8.691], [-2.046, 2.293, 9.54], [-4.411, 1.049, 9.8], [-5.028, -0.81, 10.104], [-3.035, 1.537, 11.197], [-1.192, 0.577, 11.433], [-3.456, -0.513, 11.764], [-1.328, 2.88, 12.02], [-4.223, 2.406, 12.52], [-1.429, -0.962, 12.859], [-4.808, -1.188, 13.22], [-1.69, 0.898, 13.856], [-4.852, 0.715, 13.909], [-3.03, -1.792, 13.909], [-1.554, -0.986, 15.109], [-4.802, -1.012, 15.204], [-3.194, 1.83, 15.184], [-1.579, 0.868, 15.832], [-4.814, 0.874, 15.833], [-3.158, -1.916, 15.863], [-4.794, -2.855, 16.607], [-1.556, 2.734, 16.63], [-3.196, -0.047, 16.628], [-1.567, 0.888, 17.928], [-3.186, -1.931, 17.943], [-4.787, 0.878, 17.947], [-4.818, -2.859, 18.671], [-1.559, 2.762, 18.671], [-3.171, -0.07, 18.7], [-3.191, 1.817, 19.361], [-4.807, -0.967, 19.453], [-1.552, -0.999, 19.461], [0.032, 0.014, 20.601], [-1.575, 2.784, 20.78], [-3.153, -0.092, 20.74]]}}], "notes_on_the_results": {"notes": ["in cell 1 one or more of the contact's atoms have at least four O neighbours, as in their oxide, which the mixed layer's thickness can miss; the barrier is that of this reacted interface", "in cell 1 the two interfaces together hold much more O than the semiconductor's formula gives, as the search could add and remove atoms; a real contact with less O to draw on could have another barrier", "at electron barriers under 0.37 eV the Fermi level is inside r²SCAN's own conduction band, whose electrons may hold the barrier up", "in its cell the two crystals have mixed, so the interface isn't abrupt: the barrier there is that of the mixed layer found, and not of the contact's own crystal and face, and the interface energy includes the heat of that reaction, as far as this thin cell and short search let it go", "the search could add or remove atoms at the chemical potentials given, as if from a reservoir, and the interface energy includes what that gained; had the two crystals been their only source, with pure elements left over, the same cells would give −1.86 J/m², or less if those elements reacted in turn", "the learned potential has this contact's own cell up to 5% from r²SCAN's, so its choice of cells, and the strain energy that the interface energy rests on, are less sure"]}, "run_times": ["structure search with the learned potential PET-MAD, 3 runs (93 to 217 atoms): 531 to 1,103 s each on 16 vCPUs (AMD EPYC).", "r²SCAN relaxation in our DFT code (93 atoms): 325 s on 16 vCPUs (Intel Xeon).", "r²SCAN single point in our DFT code (93 atoms): 410 s on 16 vCPUs (Intel Xeon)."]}